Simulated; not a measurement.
{"series": "Core levels after adsorption of the compounds MBr4 on Ru(0001), with a quarter layer of O in hcp hollows (2×2)", "what_changes": "the central atom M", "about": "These values are gathered from the members' own records, and the series may have further members that aren't given here. A pair of members is compared in the methods that have both. The methods disagree on it if two put it in opposite orders, each by more than any stated margin, and it's otherwise too close to tell if one is within that margin. Signs are counted likewise. A percentage is null where the mean size is within the margin. Agreement between methods doesn't show that they're right.", "quantities": [{"quantity": "shift of the named atom's line from the free molecule's, in eV", "methods_and_checks": ["Plane-wave PAW DFT in VASP 6.6.1, as the difference of total energies with and without a core hole, corrected on a surface for the hole's periodic images. Each functional takes the same structure, which r²SCAN+rVV10 in our DFT code relaxed, mostly from a learned potential's proposal. Each element's binding energies are tied to one measured line, so the functionals' agreement on their size shows little, and it's their changes between members that test them. The runs have a frozen core, and on our test molecules r²SCAN's 2p shifts of Al, Si, P and S were on average 6 to 7% larger than all-electron PySCF's, by up to 0.6 eV, and some metals' were off by as large a share or more. A small shift whose initial- and final-state parts nearly cancel can be off by a larger one. A member with unlike atoms of an element gives the sort that its note names. Unless the quantity names an element, that atom can be of another element from one member to the next, as the one that binds comes first. Outside metals each face has its own zero, its vacuum level, so a change of binding energy between faces includes that of their potentials, and spectra wouldn't show it as it stands. Members can differ in their site and coverage, and their own records have the known errors."], "members": [{"member": "SiBr4", "note": "2p3/2 of Si in SiBr4, bonded to 4 Br, and to O of the surface; counted from free SiBr4's Si bonded to 4 Br; its sort is unchecked against measurements", "r²SCAN": -2.27, "RPBE": -2.33, "PBEsol": -2.16}, {"member": "TiBr4", "note": "2p3/2 of Ti in TiBr4, bonded to 4 Br, and to O and 2 Ru of the surface; counted from free TiBr4's Ti bonded to 4 Br; its own record has a doubt; its sort is unchecked against measurements. The runs have no spin, and for such a Ti cases with and without spin compare poorly.", "RPBE": -3.52, "PBEsol": -3.27}, {"member": "HfBr4", "note": "4f7/2 of Hf in HfBr4, bonded to 4 Br, and to O and 2 Ru of the surface; counted from free HfBr4's Hf bonded to 4 Br; its own record has a doubt; its sort is unchecked against measurements", "r²SCAN": -2.86, "RPBE": -2.84, "PBEsol": -2.67}]}, {"quantity": "Br 3d5/2 binding energy from the Fermi level, in eV", "methods_and_checks": ["Plane-wave PAW DFT in VASP 6.6.1, as the difference of total energies with and without a core hole, corrected on a surface for the hole's periodic images. Each functional takes the same structure, which r²SCAN+rVV10 in our DFT code relaxed, mostly from a learned potential's proposal. Each element's binding energies are tied to one measured line, so the functionals' agreement on their size shows little, and it's their changes between members that test them. The runs have a frozen core, and on our test molecules r²SCAN's 2p shifts of Al, Si, P and S were on average 6 to 7% larger than all-electron PySCF's, by up to 0.6 eV, and some metals' were off by as large a share or more. A small shift whose initial- and final-state parts nearly cancel can be off by a larger one. A member with unlike atoms of an element gives the sort that its note names. Unless the quantity names an element, that atom can be of another element from one member to the next, as the one that binds comes first. Outside metals each face has its own zero, its vacuum level, so a change of binding energy between faces includes that of their potentials, and spectra wouldn't show it as it stands. Members can differ in their site and coverage, and their own records have the known errors."], "members": [{"member": "SiBr4", "note": "3d5/2 of Br in SiBr4, bonded to Si, and to Ru of the surface; its sort is unchecked against measurements", "r²SCAN": 69.29, "RPBE": 69.32, "PBEsol": 69.28}, {"member": "TiBr4", "note": "3d5/2 of Br in TiBr4, bonded to Ti, and to 2 Ru of the surface; the mean of 1 at 68.95 and 1 at 69.40 in r²SCAN; its own record has a doubt; its sort is unchecked against measurements", "r²SCAN": 69.18, "RPBE": 69.27, "PBEsol": 69.28}, {"member": "HfBr4", "note": "3d5/2 of Br in HfBr4, bonded to Hf, and to 3 Ru of the surface; its own record has a doubt; its sort is unchecked against measurements", "r²SCAN": 69.36, "RPBE": 69.43, "PBEsol": 69.44}], "agreement": {"margin": 0.1, "all methods": {"on_each_member's_sign": {"agree": 3, "disagree": 0}, "on_each_pair's_order": {"agree": 1, "disagree": 0, "too_close_to_tell": 2}}, "RPBE against r²SCAN": {"on_each_member's_sign": {"agree": 3, "disagree": 0}, "on_each_pair's_order": {"agree": 1, "disagree": 0, "too_close_to_tell": 2}, "mean_difference": 0.0633, "mean_absolute_difference_as_percent_of_the_mean_size": 0.1, "mean_absolute_difference_in_changes_between_members_as_percent_of_their_mean_size": 33.3}, "PBEsol against r²SCAN": {"on_each_member's_sign": {"agree": 3, "disagree": 0}, "on_each_pair's_order": {"agree": 1, "disagree": 0, "too_close_to_tell": 2}, "mean_difference": 0.0567, "mean_absolute_difference_as_percent_of_the_mean_size": 0.1, "mean_absolute_difference_in_changes_between_members_as_percent_of_their_mean_size": 61.1}}}, {"quantity": "shift from the substrate's own line, of a surface atom that the species has changed, in eV", "methods_and_checks": ["Plane-wave PAW DFT in VASP 6.6.1, as the difference of total energies with and without a core hole, corrected on a surface for the hole's periodic images. Each functional takes the same structure, which r²SCAN+rVV10 in our DFT code relaxed, mostly from a learned potential's proposal. Each element's binding energies are tied to one measured line, so the functionals' agreement on their size shows little, and it's their changes between members that test them. The runs have a frozen core, and on our test molecules r²SCAN's 2p shifts of Al, Si, P and S were on average 6 to 7% larger than all-electron PySCF's, by up to 0.6 eV, and some metals' were off by as large a share or more. A small shift whose initial- and final-state parts nearly cancel can be off by a larger one. A member with unlike atoms of an element gives the sort that its note names. Unless the quantity names an element, that atom can be of another element from one member to the next, as the one that binds comes first. Outside metals each face has its own zero, its vacuum level, so a change of binding energy between faces includes that of their potentials, and spectra wouldn't show it as it stands. Members can differ in their site and coverage, and their own records have the known errors."], "members": [{"member": "SiBr4", "note": "3d5/2 of surface Ru bonded to 9 Ru, and to Br of the species; its sort is unchecked against measurements", "r²SCAN": -0.4, "RPBE": -0.37, "PBEsol": -0.33}, {"member": "TiBr4", "note": "3d5/2 of surface Ru bonded to 9 Ru, and to Br and Ti of the species; its own record has a doubt; its sort is unchecked against measurements", "r²SCAN": -0.23, "RPBE": -0.21, "PBEsol": -0.2}, {"member": "HfBr4", "note": "3d5/2 of surface Ru bonded to 9 Ru, and to Br and Hf of the species; its own record has a doubt; its sort is unchecked against measurements", "r²SCAN": -0.22, "RPBE": -0.21, "PBEsol": -0.19}], "agreement": {"margin": 0.1, "all methods": {"on_each_member's_sign": {"agree": 3, "disagree": 0}, "on_each_pair's_order": {"agree": 2, "disagree": 0, "too_close_to_tell": 1}}, "RPBE against r²SCAN": {"on_each_member's_sign": {"agree": 3, "disagree": 0}, "on_each_pair's_order": {"agree": 2, "disagree": 0, "too_close_to_tell": 1}, "mean_difference": 0.02, "mean_absolute_difference_as_percent_of_the_mean_size": 7.1, "mean_absolute_difference_in_changes_between_members_as_percent_of_their_mean_size": 11.1}, "PBEsol against r²SCAN": {"on_each_member's_sign": {"agree": 3, "disagree": 0}, "on_each_pair's_order": {"agree": 2, "disagree": 0, "too_close_to_tell": 1}, "mean_difference": 0.0433, "mean_absolute_difference_as_percent_of_the_mean_size": 15.3, "mean_absolute_difference_in_changes_between_members_as_percent_of_their_mean_size": 22.2}}}]}